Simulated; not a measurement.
{"formula": "YPt2In", "space_group": "P2_1/m", "property": "Bader charges", "method": {"name": "r²SCAN, with Bader's analysis of the density", "program": "our DFT code", "known_error": "In our tests on over 100 crystals, our DFT code's and VASP's mean charges of an element differed by 0.01 e in the median, and by about 0.3 e at most, in perchlorates, where our DFT code's match a calculation with all the electrons."}, "notes": ["Sites are numbered by element in the order of the structure's list, and are given only where an element's atoms differ by 0.05 e or more.", "A Bader charge is not an oxidation state: in a salt it's usually smaller, and in an alloy it also counts how the atoms share the space.", "Our own script averages the atoms' charges, and gives any maximum of the density on a bond between two like atoms of a non-metal or metalloid to those atoms.", "Electrons between the atoms, as in an electride, count as an atom's unless the density has a maximum there.", "The values leave out spin–orbit coupling."], "caution": "The crystal's structure or ground state is in some doubt; see the notes after the results.", "values": {"mean_charges_e": {"Y": 1.82, "Pt": -1.24, "In": 0.66}, "charges_of_unlike_sites_e": {"Pt1": -1.18, "Pt2": -1.31}, "mean_basin_volumes_Å3": {"Y": 14.7, "Pt": 24.2, "In": 17.6}}, "structure": {"cell": {"a": 5.66, "b": 4.353, "c": 6.981, "beta": 110.13}, "sites": [["Y", "2e", 0.2278, 0.25, 0.4289], ["Pt", "2e", 0.6585, 0.25, 0.8225], ["Pt", "2e", 0.6697, 0.25, 0.2634], ["In", "2e", 0.1732, 0.25, 0.9107]], "relaxed_in": "r²SCAN", "starting_structure": "a calculated one from the Alexandria database"}, "ground_state": {"method": "r²SCAN", "program": "our DFT code", "energy_above_hull_meV_per_atom": 38, "magnetic_order": "none"}, "notes_on_the_results": {"notes": ["The remaining notes are on the crystal's structure and ground state.", "The crystal lies 38 meV per atom above another structure of this formula, one from the Materials Project in space group P6_3/mmc."]}, "run_times": {"this_property": ["Our DFT code, r²SCAN single point with Bader charges (8 atoms, 560 k-points): 14 s on 16 vCPUs (AMD EPYC)."]}}